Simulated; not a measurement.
{"formula": "ScCo5P3", "space_group": "Pnma", "property": "magnetic moments under pressure", "method": {"name": "r²SCAN, from cells of slightly less and more volume with the shape and atoms relaxed, at 0 K", "program": "dft", "known_error": "In our tests of r²SCAN on three strongly magnetic metals, the net moment's fall with pressure was within 12% of the measured one in two of them, but three times too small in YFe₂, and in 29 crystals whose d ln m/d ln V was 1 or more, another meta-GGA found no magnetic order in half, and typically differed by a factor of two in the rest."}, "notes": ["The remaining notes are on the crystal's structure and ground state.", "r²SCAN can give a metal moments that are too large, or that the real one lacks, and can choose the wrong order."], "caution": "The crystal's structure or ground state is in some doubt; see the notes after the results.", "values": {"log_moment_slope_with_log_volume": 1.86, "hydrostatic_bulk_modulus_GPa": 214}, "structure": {"cell": {"a": 11.525, "b": 3.564, "c": 10.06}, "sites": [["Sc", "4c", 0.202, 0.25, 0.0798], ["Co", "4c", 0.1755, 0.25, 0.7773], ["Co", "4c", 0.2, 0.25, 0.3819], ["Co", "4c", 0.4324, 0.25, 0.9645], ["Co", "4c", 0.4851, 0.25, 0.5934], ["Co", "4c", 0.49, 0.25, 0.2132], ["P", "4c", 0.1166, 0.25, 0.5789], ["P", "4c", 0.366, 0.25, 0.7648], ["P", "4c", 0.3908, 0.25, 0.4011]], "relaxed_in": "r²SCAN", "starting_structure": "a calculated one from the Materials Project"}, "ground_state": {"method": "r²SCAN", "program": "dft", "energy_above_hull_meV_per_atom": 0, "magnetic_order": "antiferromagnetic", "kind_of_order_is_decided_in_this_method": false}, "notes_on_the_results": {"notes": ["With 2% less and more volume (steps of 0.02 in ln V), and the shape and atoms relaxed, in the same magnetic order, the pressure changes by +4.48 and −4.07 GPa, which is a bulk modulus of 214 GPa. Each 1% of volume changes a by 0.32%, b by 0.38% and c by 0.30%.", "The integral of the spin density's size, which is 0.33 μB per atom, changes by −3.64% when squeezed and by +3.78% when stretched, so d ln m/d ln V is 1.86.", "The remaining notes are on the crystal's structure and ground state.", "The magnetic order is undecided, since the lowest states are too close to rank with confidence."]}, "run_times": {"this_property": ["r²SCAN relaxation in a fixed cell, 6 runs (36 atoms, 240 k-points, spin-polarised): from 2.2 min to 6.7 min (both of those: 4 steps) on 16 vCPUs, summing to 23 min."]}}